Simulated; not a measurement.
{"formula": "BaAu3Zn2", "space_group": "Cmcm", "property": "plasma frequency and Fermi velocity", "method": {"name": "r²SCAN", "program": "The DFT code and BoltzTraP2 26.3.1", "known_error": "In our tests on 28 metals, its plasma frequencies missed the measured ones by 13% in the median and were mostly too high, most of all in the magnets Fe and FeSn, at 1.7 and 2.6 times the measured."}, "notes": ["BoltzTraP2 interpolated the bands from 943 irreducible k-points. The sums over the Fermi surface are at 300 K, without spin–orbit coupling. The plasma frequency is Drude's, unscreened. All electrons are taken to have one mean free path λ, which isn't calculated. Correlations that make electrons heavier are left out."], "structure": {"cell": {"a": 10.968, "b": 8.642, "c": 5.489}, "sites": [["Ba", "4c", 0, 0.178, 0.25], ["Au", "4c", 0, 0.5724, 0.25], ["Au", "8g", 0.1918, 0.7842, 0.25], ["Zn", "8e", 0.2972, 0, 0]], "relaxed_in": "r²SCAN", "starting_structure": "a calculated one from the Open Quantum Materials Database"}, "values": {"plasma_frequency_eV": 3.75, "rms_fermi_velocity_1e5_m_per_s": 5.75, "resistivity_times_mean_free_path_1e-16_ohm_m2": 22.0, "lowest_plasma_frequency_eV": 3.0, "highest_plasma_frequency_eV": 4.3, "resistivity_times_mean_free_path_along_best_axis_1e-16_ohm_m2": 17.7, "resistivity_times_mean_free_path_along_worst_axis_1e-16_ohm_m2": 32.2}, "ground_state": {"method": "r²SCAN", "program": "dft", "energy_above_hull_meV_per_atom": 0, "magnetic_order": "none"}, "notes_on_the_results": {"notes": ["The plasma frequency is 4.30 eV along b, 3.84 along c and 3.00 along a, with a root mean square of 3.75. On their own k-mesh, these sums have 0.35 states per eV and atom at the Fermi level.", "The resistivity times λ is 17.7 × 10⁻¹⁶ Ω m² along b, 20.3 along c and 32.2 along a, with a harmonic mean of 22.0."]}, "run_times": {"this_property": ["r²SCAN single point with band energies, 7 runs (12 atoms, 192 k-points): from 13 s (bands at 58 k-points) to 46 s (bands at 943 k-points) on 16 vCPUs (AMD EPYC), summing to 3.5 min.", "BoltzTraP2, band interpolation and Boltzmann transport, 4 runs (12 atoms, 6 bands): from 4 s (58 irreducible k-points) to 8 s (943 irreducible k-points) on 4 vCPUs (Intel Xeon), summing to 22 s.", "Together these used 57 vCPU-minutes."]}}